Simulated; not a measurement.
{"material": "amorphous SiO₂/largely crystalline HfO₂ with an oxide layer of 75% Be and 25% Sc", "family": "dipole layers between amorphous silica and largely crystalline hafnia", "design": {"dopant": "Sc", "codopant": "Be", "share": 75}, "added_cations_1e14_per_cm2": {"Be": 5.44, "Sc": 1.81}, "method": "Learned potentials made this structure. NEP89 quenched the two films, and PET-MAD relaxed them, and then, with every mass set to 25 u, melted the middle of the stack at 5000 K, held it at 3200 K for 4.5 ps, cooled it to 1400 K in 9 ps and then to 100 K, and relaxed it. r²SCAN at 500 eV (PAW, Γ point, dipole correction) then relaxed it for up to 12 steps, towards 0.12 eV/Å. Atoms tagged 0 stayed where the potentials put them, and those tagged 2 moved as one body. The undoped stacks' and crystalline oxides' values were calculated beforehand in the DFT code, with the same PAW files. A threshold shift is the vacuum step of a blank, which is the same stack with a layer of HfO₂, less this stack's.", "check_against_measurements": "This method missed its check: for six elements, differences between mean shifts were 0.32 V off, where 0.25 was allowed and predicting no change gives 0.44. That supports a large change's direction, and not its size. The other quantities are unchecked. No measured shift was compared for Be. Measured with Sc alone, in other stacks: −0.05 V for a whole film of its oxide, with fixed charge taken out (Adachi et al., ECS Transactions 11(4), 157, 2007).", "limits": "There is no silicon channel, gate metal or fixed charge, and the layer was put at the interface by hand. The potentials have no explicit long-range electrostatics. PET-MAD's energies favour large dipoles more than r²SCAN's do, so it probably exaggerates differences between layers. The slab's free faces can set its gap. The melt's height is fixed by an assumed volume for each oxide, which the added thickness mostly repeats.", "note": "This is one small glass. Its step scatters from glass to glass by 0.6 to 1.2 V, depending on the layer, so only the mean of many is a prediction. A state's shares are as the DFT code divides it among the atoms, and another division would give other shares.", "zero_of_the_shifts": "The blank only adds HfO₂ to HfO₂, which should shift nothing, yet its vacuum step lies 0.26 ± 0.05 V from that of the stack with no layer, for an unknown cause. So the zero of these shifts is unsure by about that much, and those from the blank were mostly more negative than the measured ones.", "threshold_shift_of_all_cells_V": {"mean": 0.051, "standard_error": 0.065, "cells": 128, "mean_from_the_stack_with_no_layer": 0.316}, "r2SCAN": {"vacuum_step_hafnia_less_silica_eV": -2.706, "slab_gap_eV": 3.705, "highest_filled_state_shares": {"Si": 0.03, "O": 0.95, "Hf": 0.0, "Be": 0.02, "Sc": 0.0}, "lowest_empty_state_shares": {"Si": 0.0, "O": 0.39, "Hf": 0.61, "Be": 0.0, "Sc": 0.0}, "threshold_shift_V": 0.773, "largest_force_left_eV_per_angstrom": 0.098, "dopants": {"Be": {"effective_coordination_number": 2.9, "oxygen_bond_angstrom": 1.546, "share_of_its_oxygens_on_Si": 0.71, "share_of_its_oxygens_on_Hf": 0.29}, "Sc": {"effective_coordination_number": 5.19, "oxygen_bond_angstrom": 2.09, "share_of_its_oxygens_on_Si": 0.22, "share_of_its_oxygens_on_Hf": 0.89}}, "Si_O_Si_bridges": 42, "oxygens_on_one_Si": 13, "O_O_bonds": 0}, "structure_from_the_learned_potentials": {"cell_angstrom": [10.5, 10.5, 28.0], "elements": "Si O O O O Si Si O O O Si O Si O O Si Si O Si Si O O O O O O O Si O O Si O O O O O O O Si O Si Si O O Si O Si O O O O Si O O O O Si O O O Si O O Si O O Si O O Si Si Si O Hf Hf O O O O O O O O Hf O Hf O O O O O Hf O Hf O Hf O O O O O Hf Hf O O Hf Hf O O O O O Hf Hf O O O O Hf Hf O O O O Hf Hf O O O O Hf Hf O O Hf Hf O Hf Hf O O O Hf O O O Be Be Be Sc Be Sc Be O O O O O O Be O", "tags": "00000101101101110010101010110010110000110110010101101101111000011010010022122212111111222121212112212111221211122211112212211211122222211221221111111111111111111", "positions_angstrom": [[2.89, 8.423, 6.0], [7.888, 6.806, 6.348], [8.286, 2.009, 7.326], [9.665, 8.575, 5.852], [4.387, 8.602, 5.424], [8.462, 1.768, 13.607], [6.776, 9.222, 8.881], [4.231, 3.301, 10.052], [0.376, 4.661, 12.918], [8.072, 8.752, 8.018], [0.872, 0.966, 14.639], [0.308, 5.688, 10.383], [1.938, 3.24, 7.067], [7.123, 10.338, 10.008], [8.236, 6.021, 13.328], [9.239, 5.762, 10.108], [1.843, 8.073, 8.541], [3.144, 2.26, 6.587], [7.509, 4.805, 12.45], [1.388, 6.0, 6.542], [6.482, 2.176, 10.664], [4.971, 0.527, 5.835], [3.443, 8.729, 12.426], [1.742, 9.541, 5.643], [8.688, 4.605, 11.177], [8.966, 5.626, 8.536], [8.643, 7.212, 10.522], [8.347, 7.655, 13.37], [0.643, 9.047, 8.0], [0.4, 2.81, 6.763], [0.386, 1.306, 10.392], [2.182, 4.626, 6.304], [4.196, 6.399, 11.382], [8.013, 8.144, 14.884], [7.006, 9.18, 5.59], [5.868, 2.868, 6.279], [1.496, 6.551, 8.073], [10.315, 5.756, 6.244], [3.041, 7.49, 11.495], [6.204, 8.003, 9.788], [8.16, 8.385, 6.423], [6.632, 0.712, 11.318], [7.766, 0.778, 12.504], [10.125, 0.452, 6.372], [8.85, 5.644, 6.913], [2.03, 1.632, 10.381], [0.329, 9.528, 6.462], [2.326, 8.045, 10.086], [4.987, 1.571, 8.338], [10.223, 2.478, 11.244], [1.826, 6.665, 12.258], [9.874, 1.693, 7.344], [0.15, 10.344, 11.023], [7.125, 8.195, 12.372], [2.157, 7.042, 5.564], [6.637, 5.849, 11.193], [7.073, 7.38, 10.963], [2.248, 4.191, 11.202], [0.616, 0.424, 16.172], [5.635, 9.435, 7.754], [4.702, 1.822, 6.746], [6.578, 3.609, 8.64], [3.113, 8.473, 7.617], [1.21, 5.309, 11.661], [9.983, 1.226, 13.832], [1.97, 3.516, 8.652], [2.619, 3.114, 10.074], [10.328, 1.296, 8.829], [8.047, 4.34, 6.449], [5.558, 2.645, 9.441], [7.188, 3.207, 7.171], [5.518, 9.542, 6.141], [3.172, 1.982, 20.748], [10.171, 0.512, 22.141], [1.218, 7.181, 17.06], [6.667, 1.982, 20.752], [4.916, 4.469, 22.518], [4.922, 6.911, 22.568], [4.857, 5.96, 18.903], [4.923, 9.719, 22.514], [8.465, 0.874, 18.89], [9.709, 8.359, 12.891], [8.459, 8.546, 18.863], [2.95, 9.74, 18.457], [3.432, 0.836, 17.333], [10.259, 4.445, 18.419], [10.168, 4.51, 20.561], [10.166, 7.233, 20.755], [10.176, 9.761, 20.556], [6.198, 0.818, 17.234], [1.424, 9.716, 22.512], [3.943, 10.356, 13.384], [3.169, 4.511, 20.562], [3.272, 4.676, 18.425], [10.169, 1.985, 20.754], [6.519, 4.583, 18.439], [1.296, 8.532, 18.886], [3.169, 7.231, 20.758], [8.417, 4.47, 22.516], [6.822, 6.169, 17.278], [6.674, 7.229, 20.749], [1.573, 1.974, 17.205], [4.998, 7.302, 17.412], [9.736, 5.974, 17.312], [1.423, 1.658, 22.564], [3.172, 0.512, 22.139], [4.816, 2.162, 16.564], [8.415, 6.914, 22.576], [4.185, 2.018, 14.709], [7.712, 1.509, 15.033], [6.527, 8.628, 16.932], [3.175, 9.756, 20.557], [6.67, 5.763, 22.145], [8.418, 3.1, 21.043], [6.605, 3.296, 16.854], [1.475, 6.118, 15.364], [1.538, 5.741, 18.421], [8.49, 10.32, 16.825], [6.668, 0.514, 22.143], [8.419, 8.349, 21.04], [4.915, 8.867, 18.882], [1.417, 4.466, 22.516], [8.423, 9.722, 22.508], [4.898, 3.324, 18.849], [8.189, 1.935, 17.123], [1.419, 8.347, 21.04], [3.856, 5.792, 16.595], [1.255, 0.538, 18.633], [3.141, 3.347, 16.88], [4.917, 1.663, 22.571], [4.918, 3.102, 21.043], [4.922, 8.348, 21.042], [1.413, 6.908, 22.57], [6.67, 9.759, 20.56], [10.165, 5.762, 22.146], [6.936, 9.927, 18.485], [1.499, 3.291, 18.884], [1.42, 3.1, 21.041], [3.166, 5.761, 22.148], [8.346, 3.665, 18.832], [8.417, 1.662, 22.57], [6.67, 4.507, 20.561], [10.076, 9.909, 18.262], [5.217, 0.342, 11.951], [1.556, 2.402, 15.07], [1.964, 0.177, 13.79], [10.238, 9.359, 11.976], [5.248, 5.43, 11.86], [2.954, 2.998, 14.598], [8.396, 7.481, 16.853], [9.741, 3.617, 12.104], [7.007, 9.921, 15.339], [2.945, 5.478, 15.399], [3.086, 8.25, 17.07], [2.804, 4.482, 14.252], [5.168, 9.796, 14.764], [8.455, 3.347, 13.138], [5.987, 4.415, 12.842], [10.24, 8.442, 16.824], [1.339, 5.07, 14.143], [10.088, 2.843, 17.114]]}, "structure_after_r2SCAN": {"cell_angstrom": [10.5, 10.5, 28.0], "elements": "Si O O O O Si Si O O O Si O Si O O Si Si O Si Si O O O O O O O Si O O Si O O O O O O O Si O Si Si O O Si O Si O O O O Si O O O O Si O O O Si O O Si O O Si O O Si Si Si O Hf Hf O O O O O O O O Hf O Hf O O O O O Hf O Hf O Hf O O O O O Hf Hf O O Hf Hf O O O O O Hf Hf O O O O Hf Hf O O O O Hf Hf O O O O Hf Hf O O Hf Hf O Hf Hf O O O Hf O O O Be Be Be Sc Be Sc Be O O O O O O Be O", "tags": "00000101101101110010101010110010110000110110010101101101111000011010010022122212111111222121212112212111221211122211112212211211122222211221221111111111111111111", "positions_angstrom": [[2.89, 8.423, 6.0], [7.888, 6.806, 6.348], [8.286, 2.009, 7.326], [9.665, 8.575, 5.852], [4.387, 8.602, 5.424], [8.105, 1.738, 13.568], [6.776, 9.222, 8.881], [4.184, 3.309, 10.053], [0.119, 4.601, 12.806], [8.072, 8.752, 8.018], [0.454, 0.844, 14.548], [0.232, 5.605, 10.346], [1.938, 3.24, 7.067], [7.007, 10.301, 10.057], [8.071, 5.99, 13.282], [9.165, 5.715, 10.102], [1.843, 8.073, 8.541], [3.144, 2.26, 6.587], [7.345, 4.77, 12.389], [1.388, 6.0, 6.542], [6.388, 2.159, 10.671], [4.971, 0.527, 5.835], [3.186, 8.712, 12.472], [1.742, 9.541, 5.643], [8.543, 4.549, 11.121], [8.966, 5.626, 8.536], [8.549, 7.142, 10.553], [8.132, 7.631, 13.304], [0.643, 9.047, 8.0], [0.4, 2.81, 6.763], [0.32, 1.261, 10.397], [2.182, 4.626, 6.304], [4.074, 6.424, 11.44], [7.64, 8.119, 14.778], [7.006, 9.18, 5.59], [5.868, 2.868, 6.279], [1.496, 6.551, 8.073], [10.315, 5.756, 6.244], [2.877, 7.464, 11.523], [6.165, 7.946, 9.684], [8.16, 8.385, 6.423], [6.353, 0.673, 11.283], [7.344, 0.683, 12.588], [10.125, 0.452, 6.372], [8.85, 5.644, 6.913], [1.968, 1.62, 10.431], [0.329, 9.528, 6.462], [2.249, 8.039, 10.102], [4.987, 1.571, 8.338], [10.107, 2.403, 11.242], [1.662, 6.608, 12.25], [9.874, 1.693, 7.344], [0.069, 10.293, 11.014], [6.932, 8.138, 12.28], [2.157, 7.042, 5.564], [6.486, 5.78, 11.124], [6.956, 7.3, 10.889], [2.178, 4.142, 11.234], [0.181, 0.32, 16.084], [5.635, 9.435, 7.754], [4.702, 1.822, 6.746], [6.578, 3.609, 8.64], [3.113, 8.473, 7.617], [1.094, 5.236, 11.641], [9.567, 1.071, 13.756], [1.97, 3.516, 8.652], [2.572, 3.095, 10.081], [10.328, 1.296, 8.829], [8.047, 4.34, 6.449], [5.52, 2.673, 9.424], [7.188, 3.207, 7.171], [5.518, 9.542, 6.141], [2.6, 1.943, 20.597], [9.6, 0.472, 21.99], [0.676, 7.143, 16.925], [6.096, 1.942, 20.602], [4.345, 4.43, 22.367], [4.351, 6.871, 22.418], [4.301, 5.946, 18.784], [4.352, 9.679, 22.363], [7.918, 0.82, 18.785], [9.503, 8.372, 12.919], [7.903, 8.499, 18.72], [2.395, 9.7, 18.302], [2.915, 0.805, 17.224], [9.714, 4.402, 18.271], [9.597, 4.47, 20.41], [9.594, 7.194, 20.605], [9.605, 9.721, 20.406], [5.691, 0.834, 17.142], [0.852, 9.676, 22.361], [3.572, 10.444, 13.245], [2.597, 4.471, 20.412], [2.729, 4.653, 18.284], [9.598, 1.945, 20.604], [5.952, 4.558, 18.298], [0.743, 8.49, 18.745], [2.598, 7.191, 20.607], [7.846, 4.43, 22.366], [6.286, 6.16, 17.189], [6.102, 7.19, 20.599], [1.053, 1.933, 17.094], [4.479, 7.281, 17.277], [9.192, 5.921, 17.169], [0.852, 1.618, 22.414], [2.601, 0.472, 21.988], [4.294, 2.117, 16.42], [7.844, 6.874, 22.425], [3.677, 1.971, 14.556], [7.323, 1.567, 14.984], [6.002, 8.618, 16.74], [2.604, 9.716, 20.407], [6.098, 5.724, 21.994], [7.846, 3.06, 20.892], [6.035, 3.298, 16.716], [0.984, 6.029, 15.278], [0.987, 5.703, 18.287], [7.974, 10.304, 16.711], [6.097, 0.474, 21.993], [7.848, 8.31, 20.89], [4.366, 8.834, 18.729], [0.846, 4.426, 22.366], [7.852, 9.683, 22.358], [4.335, 3.292, 18.718], [7.636, 1.938, 17.042], [0.847, 8.307, 20.89], [3.372, 5.749, 16.485], [0.717, 0.508, 18.529], [2.618, 3.308, 16.742], [4.346, 1.623, 22.42], [4.347, 3.062, 20.892], [4.351, 8.308, 20.891], [0.842, 6.869, 22.42], [6.098, 9.72, 20.409], [9.593, 5.722, 21.995], [6.392, 9.89, 18.327], [0.958, 3.262, 18.745], [0.849, 3.06, 20.89], [2.595, 5.722, 21.997], [7.784, 3.622, 18.683], [7.846, 1.623, 22.419], [6.099, 4.468, 20.411], [9.537, 9.878, 18.131], [4.871, 0.353, 11.781], [1.071, 2.319, 14.961], [1.557, 0.072, 13.706], [10.148, 9.345, 12.021], [5.1, 5.411, 11.845], [2.452, 2.945, 14.49], [7.863, 7.437, 16.73], [9.548, 3.547, 12.021], [6.632, 9.907, 15.142], [2.469, 5.423, 15.313], [2.535, 8.206, 16.927], [2.38, 4.427, 14.184], [4.786, 9.938, 14.636], [8.23, 3.288, 13.056], [5.825, 4.406, 12.826], [9.699, 8.398, 16.71], [0.922, 4.998, 14.074], [9.562, 2.793, 16.993]]}, "run_times": ["melt and quench of 2 cells with the learned potential PET-MAD, 64 runs (161 atoms): 1,920 to 4,810 s each on 4 vCPUs (AMD EPYC, Intel Xeon).", "r²SCAN relaxation, 128 runs (161 atoms): 111 to 1,269 s each on 16 vCPUs (AMD EPYC, Intel Xeon).", "HSE06 single point, 4 runs (161 atoms): 605 to 812 s each on 16 vCPUs (AMD EPYC, Intel Xeon)."]}